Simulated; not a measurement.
{"formula": "Fr2PuBr6", "space_group": "Fm-3m", "property": "phonon spectrum", "method": {"name": "harmonic phonons by finite displacements in r²SCAN+rVV10", "program": "The DFT code for the forces and phonopy 4.13 for the interpolation, with our own scripts for the force constants and sums", "known_error": "Our tests against measurement had no spectrum whose electrons changed their state."}, "notes": ["The vibrations are calculated without spin–orbit coupling, which can shift them with such heavy atoms.", "We haven't tested the vibrations of any compound of Np, Pu, Am or Cm against measurement.", "The remaining notes are on the crystal's structure and ground state.", "Nearly all the compounds of Fr from which the hull is built are copies of like elements' compounds, so a missing competing phase is likelier than usual.", "A partly filled 5f shell has several states in r²SCAN, and a calculation can end in one that is up to 0.1 eV per atom above the lowest, with another gap and another ranking of the magnetic orders.", "r²SCAN puts the filled 5f levels of plutonium too high and the empty ones too low, so the real gap may be much wider than r²SCAN's, as it was by 1.5 to 2 eV in our tests of three dioxides.", "r²SCAN+rVV10 can choose the wrong magnetic order, or give one to a crystal that really has none."], "caution": "Some of these results are doubtful; see the notes after them.", "values": {"has_imaginary_modes": null, "highest_frequency_cm-1": null, "mean_frequency_cm-1": null, "zero_point_energy_meV_per_atom": null, "vibrational_entropy_J_per_K_mol_atoms": null, "isochoric_heat_capacity_J_per_K_mol_atoms": null}, "structure": {"cell": {"a": 11.041}, "sites": [["Fr", "8c", 0.25, 0.25, 0.25], ["Pu", "4a", 0, 0, 0], ["Br", "24e", 0.2491, 0, 0]], "relaxed_in": "r²SCAN+rVV10", "starting_structure": "a guess, made by putting other elements into another crystal's structure, with its cell estimated from like compounds, by learned potentials and a fit to DFT's volumes"}, "ground_state": {"method": "r²SCAN+rVV10", "program": "dft", "energy_above_hull_meV_per_atom": 14, "magnetic_order": "antiferromagnetic"}, "notes_on_the_results": {"notes": ["The spectrum isn't settled, since shifts of the atoms by about 0.003 Å changed the energy or the moments by more than harmonic forces allow.", "So the following numbers, which the forces give all the same, don't count as values. They may be far off, and show neither that the crystal is stable nor that it would distort. They were found by frozen waves at 4 distinct wavevectors, interpolated by phonopy from a superlattice that is at least 15 Å across. Its magnetic state has less symmetry than its space group, as has any distortion that comes with it, which can split modes, and where it makes two kinds of one named point, the softer is listed. The lowest mode is 325i cm⁻¹ at X.", "At Γ the optical modes are at 267i (×2), 33, 36 (×2), 38, 46 (×2), 47, 52 (×2), 63, 65 (×2), 84 (×2), 85, 86, 152 (×2), 184, 188 and 188 (×2) cm⁻¹. That is without the field of a longitudinal wave, with which the highest is 199 cm⁻¹. The whole spectrum's top is 207 cm⁻¹.", "On the zone's boundary, where a wave doubles the cell, the lowest mode at each point is 325i cm⁻¹ at X and 309i cm⁻¹ at L.", "With every imaginary mode, which is 20.7% of all, taken as a real one of the same size, the sums over the zone give a mean frequency of 101 cm⁻¹, a zero-point energy of 18.8 meV per atom, and at 298 K an entropy of 50.3 and a heat capacity of 24.2 J/(K·mol of atoms). The lowest gap in the spectrum runs from 129 to 151 cm⁻¹.", "The remaining notes are on the crystal's structure and ground state.", "The crystal lies 14 meV per atom above another structure of this formula, one built by analogy with a form of Cs₂PuCl₆, in space group P-3m1.", "The ground state's moments on plutonium are the spins alone, without the orbital moments that spin–orbit coupling brings. The real moments on plutonium, and their order, may be quite different, or they may vanish.", "In its magnetic order, a distortion strains the crystal by up to 0.4% and shifts atoms by up to 0.01 Å, which is averaged out in the structure that is given."]}, "run_times": {"this_property": ["r²SCAN+rVV10 single point, 12 runs (spin-polarised): from 4.4 min (18 atoms, 108 k-points) to 2.2 h (36 atoms, 54 k-points) on 16 vCPUs, summing to 14 h.", "r²SCAN+rVV10 single point, 19 runs (spin-polarised): from 19 min (18 atoms, 108 k-points) to 78 min (36 atoms, 54 k-points) on 32 vCPUs, summing to 15 h.", "r²SCAN+rVV10 single point, with its SCF unconverged, 16 runs (spin-polarised): from 44 min (18 atoms, 108 k-points) to 4.2 h (36 atoms, 54 k-points) on 16 vCPUs (Intel Xeon), summing to 29 h.", "PBEsol+U single point, 4 runs (18 atoms, 16 k-points, spin-polarised): from 20 s (light settings) to 38 s on 4 vCPUs (Intel Xeon), summing to 2.1 min.", "PBEsol+U search for the lowest filling of the orbitals, 2 runs (18 atoms, 4 k-points, spin-polarised, light settings): 38 to 83 s each on 4 vCPUs (Intel Xeon).", "PBEsol+U relaxation, 2 runs (18 atoms, spin-polarised): 40 s (64 k-points, 2 steps) and 77 s (16 k-points, 6 steps) on 16 vCPUs (Intel Xeon).", "PBEsol+U single point with band energies, 2 runs (18 atoms, 64 k-points, spin-polarised): 18 s (bands at 26 k-points) and 36 s (bands at 25 k-points) on 16 vCPUs.", "PBEsol+U DFPT permittivity and Born charges with their ground state (18 atoms, 32 k-points, 32-point k-mesh for the field's response in a reduced basis, spin-polarised): 6.0 min on 16 vCPUs (Intel Xeon).", "phonopy, phonon spectrum and thermal properties from given force constants (9 atoms): 2 s on 4 vCPUs (Intel Xeon).", "Together these used 1171 vCPU-hours."]}}